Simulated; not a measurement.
{"formula": "CsCu2I3", "space_group": "Cmcm", "property": "cell", "units": {"volume": "Å³ per atom", "a": "Å", "b": "Å", "c": "Å"}, "notes": ["The measured volume is a single paper's, mostly at room temperature, and other papers' can differ from it by 1 or 2%.", "A calculated cell leaves out zero-point and thermal expansion, unless its method names them.", "The starting structure is a measured one from the Crystallography Open Database, with 12 atoms in the primitive cell.", "A method without structure_from relaxed the crystal itself. Its time sums all of its runs on this crystal, with any search of magnetic orders. A method with structure_from starts from that ground state, whose runs its time leaves out, and so does one with relaxed_again_from, which then relaxes the crystal by its own method. Runs on elements and free atoms, which many crystals share, are mostly left out too. Machines differ, so like runs' times can differ severalfold. K-points are counted before symmetry."], "calculated": {"the local density approximation": [{"method": "LDA", "program": "our DFT code", "values": {"volume": 31.2, "a": 9.928, "b": 12.659, "c": 5.959}, "vCPU_hours": 0.1, "longest_run": "Our DFT code, LDA relaxation (12 atoms, 24 k-points, 6 steps): 21 s on 4 vCPUs (Intel Xeon)"}], "GGAs": [{"method": "AM05", "program": "VASP 6.6.1", "values": {"volume": 35.92, "a": 10.183, "b": 13.675, "c": 6.192}}, {"method": "BLYP", "program": "our DFT code", "caution": "Some of these results are doubtful; see the notes after them.", "values": {"volume": 43.26, "a": 11.808, "b": 15.41, "c": 5.706}, "vCPU_hours": 0.2, "longest_run": "Our DFT code, BLYP relaxation (12 atoms, 24 k-points, 9 steps): 24 s on 4 vCPUs (AMD EPYC)", "notes_on_the_results": {"notes": ["Its relaxation moved far from the starting structure, so its bonding may differ from the real crystal's."]}}, {"method": "PBE", "program": "VASP 6.6.1", "caution": "Some of these results are doubtful; see the notes after them.", "values": {"volume": 38.71, "a": 11.584, "b": 14.664, "c": 5.47}, "notes_on_the_results": {"notes": ["Its relaxation moved far from the starting structure, so its bonding may differ from the real crystal's."]}}, {"method": "PBE", "program": "our DFT code", "values": {"volume": 37.46, "a": 10.191, "b": 13.731, "c": 6.425}, "vCPU_hours": 0.14, "longest_run": "Our DFT code, PBE single point with band energies (12 atoms, 24 k-points, bands at 48 k-points): 24 s on 4 vCPUs (Intel Xeon)"}, {"method": "PBEsol", "program": "our DFT code", "values": {"volume": 33.36, "a": 10.06, "b": 13.068, "c": 6.09}, "vCPU_hours": 0.11, "longest_run": "Our DFT code, PBEsol relaxation (12 atoms, 16 k-points, 8 steps): 28 s on 4 vCPUs (Intel Xeon)"}, {"method": "PBEsol", "program": "VASP 6.6.1", "values": {"volume": 33.48, "a": 10.013, "b": 13.108, "c": 6.122}}, {"method": "revPBE", "program": "our DFT code", "values": {"volume": 41.92, "a": 10.443, "b": 14.515, "c": 6.638}, "vCPU_hours": 0.19, "longest_run": "Our DFT code, revPBE relaxation (12 atoms, 24 k-points, 10 steps): 35 s on 4 vCPUs (Intel Xeon)"}, {"method": "RPBE", "program": "our DFT code", "values": {"volume": 42.89, "a": 10.517, "b": 14.628, "c": 6.691}, "vCPU_hours": 0.17, "longest_run": "Our DFT code, RPBE relaxation (12 atoms, 24 k-points, 9 steps): 36 s on 4 vCPUs (Intel Xeon)"}], "GGAs with dispersion forces": [{"method": "BEEF-vdW", "program": "VASP 6.6.1", "values": {"volume": 39.79, "a": 11.678, "b": 14.514, "c": 5.635}}, {"method": "optB86b-vdW", "program": "VASP 6.6.1", "values": {"volume": 34.0, "a": 10.013, "b": 13.084, "c": 6.229}}, {"method": "optB88-vdW", "program": "VASP 6.6.1", "values": {"volume": 34.84, "a": 9.999, "b": 13.168, "c": 6.351}}, {"method": "PBE+D3", "program": "our DFT code", "values": {"volume": 33.66, "a": 10.157, "b": 13.039, "c": 6.1}, "vCPU_hours": 0.11, "longest_run": "Our DFT code, PBE+D3 relaxation (12 atoms, 24 k-points, 9 steps): 21 s on 4 vCPUs (AMD EPYC)"}, {"method": "rev-vdW-DF2", "program": "VASP 6.6.1", "values": {"volume": 34.27, "a": 10.012, "b": 13.117, "c": 6.263}}, {"method": "revPBE+D3", "program": "our DFT code", "values": {"volume": 33.41, "a": 10.354, "b": 12.986, "c": 5.964}, "vCPU_hours": 0.097, "longest_run": "Our DFT code, revPBE+D3 single point with band energies (12 atoms, 24 k-points, bands at 33 k-points): 17 s on 4 vCPUs (Intel Xeon)"}, {"method": "rVV10", "program": "VASP 6.6.1", "values": {"volume": 34.94, "a": 9.992, "b": 13.138, "c": 6.387}}, {"method": "vdW-DF-cx", "program": "VASP 6.6.1", "values": {"volume": 33.45, "a": 10.011, "b": 13.02, "c": 6.159}}, {"method": "vdW-DF2", "program": "VASP 6.6.1", "values": {"volume": 39.63, "a": 11.6, "b": 13.979, "c": 5.865}}, {"method": "vdW-DF3-opt2", "program": "VASP 6.6.1", "values": {"volume": 33.78, "a": 10.006, "b": 13.031, "c": 6.219}}], "meta-GGAs": [{"method": "LAK", "program": "VASP 6.6.1", "values": {"volume": 36.74, "a": 10.357, "b": 13.421, "c": 6.344}}, {"method": "MS2", "program": "VASP 6.6.1", "values": {"volume": 35.1, "a": 10.304, "b": 13.492, "c": 6.059}}, {"method": "revTPSS", "program": "VASP 6.6.1", "values": {"volume": 35.25, "a": 10.522, "b": 13.61, "c": 5.907}}, {"method": "r²SCAN", "program": "our DFT code", "values": {"volume": 35.73, "a": 10.14, "b": 13.411, "c": 6.307}, "vCPU_hours": 0.2, "longest_run": "Our DFT code, r²SCAN single point (12 atoms, 24 k-points, spin-polarised): 23 s on 4 vCPUs (Intel Xeon)"}, {"method": "r²SCAN", "program": "VASP 6.6.1", "values": {"volume": 35.72, "a": 10.148, "b": 13.39, "c": 6.309}}, {"method": "r²SCAN", "program": "ABINIT 10.8.3", "values": {"volume": 35.95, "a": 10.159, "b": 13.431, "c": 6.324}}, {"method": "r²SCAN+D3", "program": "our DFT code", "values": {"volume": 34.2, "a": 10.108, "b": 13.123, "c": 6.187}, "vCPU_hours": 0.15, "longest_run": "Our DFT code, r²SCAN+D3 relaxation (12 atoms, 16 k-points, 8 steps): 21 s on 4 vCPUs (AMD EPYC)"}, {"method": "r²SCAN+D4", "program": "our DFT code", "values": {"volume": 34.68, "a": 10.129, "b": 13.216, "c": 6.218}, "vCPU_hours": 0.15, "longest_run": "Our DFT code, r²SCAN+D4 relaxation (12 atoms, 24 k-points, 8 steps): 34 s on 4 vCPUs (Intel Xeon)"}, {"method": "r²SCAN+rVV10", "program": "our DFT code", "values": {"volume": 33.89, "a": 10.077, "b": 13.066, "c": 6.178}, "vCPU_hours": 0.18, "longest_run": "Our DFT code, r²SCAN+rVV10 single point (12 atoms, 24 k-points, spin-polarised): 34 s on 4 vCPUs (Intel Xeon Platinum 8259CL)"}, {"method": "r²SCAN-L", "program": "VASP 6.6.1", "values": {"volume": 35.6, "a": 10.132, "b": 13.393, "c": 6.296}}, {"method": "SCAN", "program": "VASP 6.6.1", "values": {"volume": 35.06, "a": 10.097, "b": 13.329, "c": 6.251}}], "hybrid functionals": [{"method": "B3LYP", "program": "our DFT code", "caution": "Some of these results are doubtful; see the notes after them.", "values": {"volume": 41.87, "a": 11.42, "b": 14.785, "c": 5.952}, "vCPU_hours": 1.4, "longest_run": "Our DFT code, B3LYP relaxation (12 atoms, 3×3×3 k-mesh, 11 steps): 3.6 min on 16 vCPUs (Intel Xeon)", "notes_on_the_results": {"notes": ["Its relaxation moved far from the starting structure, so its bonding may differ from the real crystal's."]}}, {"method": "HSE06", "program": "our DFT code", "values": {"volume": 38.08, "a": 11.169, "b": 14.114, "c": 5.797}, "vCPU_hours": 1.2, "longest_run": "Our DFT code, HSE06 relaxation (12 atoms, 3×3×3 k-mesh, 11 steps): 2.5 min on 16 vCPUs (AMD EPYC)"}, {"method": "HSE06+D3", "program": "our DFT code", "values": {"volume": 32.74, "a": 10.249, "b": 12.795, "c": 5.991}, "vCPU_hours": 0.52, "longest_run": "Our DFT code, HSE06+D3 relaxation (12 atoms, 3×3×3 k-mesh, 6 steps): 49 s on 16 vCPUs (AMD EPYC)"}, {"method": "HSEsol", "program": "our DFT code", "values": {"volume": 34.29, "a": 10.183, "b": 13.161, "c": 6.14}, "vCPU_hours": 3.8, "longest_run": "Our DFT code, HSEsol relaxation (12 atoms, 3×3×3 k-mesh, 8 steps): 12 min on 16 vCPUs (Intel Xeon)"}, {"method": "PBE0", "program": "our DFT code", "values": {"volume": 37.9, "a": 11.174, "b": 14.071, "c": 5.786}, "vCPU_hours": 1.3, "longest_run": "Our DFT code, PBE0 relaxation (12 atoms, 3×3×3 k-mesh, 12 steps): 3.0 min on 16 vCPUs (AMD EPYC)"}, {"method": "r²SCAN0", "program": "our DFT code", "values": {"volume": 36.07, "a": 10.403, "b": 13.402, "c": 6.209}, "vCPU_hours": 0.91, "longest_run": "Our DFT code, r²SCAN0 relaxation (12 atoms, 3×3×3 k-mesh, 7 steps): 2.0 min on 16 vCPUs (AMD EPYC)"}, {"method": "r²SCANh", "program": "our DFT code", "values": {"volume": 35.85, "a": 10.181, "b": 13.427, "c": 6.295}, "vCPU_hours": 0.65, "longest_run": "Our DFT code, r²SCANh relaxation (12 atoms, 3×3×3 k-mesh, 6 steps): 77 s on 16 vCPUs (AMD EPYC)"}]}, "without_a_value": [{"methods": ["OFR2 in VASP"], "why": "Our set-up doesn't run it."}]}